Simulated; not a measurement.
{"material": "A free film of α-PbO₂-type (Pbcn) GeO2 with (100) faces, 6 layers of cations thick, at its crystal's own lattice, bare", "series": ["A free film of a compound in the phase α-PbO₂-type (Pbcn) with (100) faces, 6 layers of cations thick, at its crystal's own lattice, bare. What changes is the compound.", "A free film of GeO2, about 1.5 nm thick, at its crystal's own lattice, bare. What changes is the phase and its face.", "A free film of α-PbO₂-type (Pbcn) GeO2 with (100) faces, at its crystal's own lattice, bare. What changes is the thickness.", "A free film of α-PbO₂-type (Pbcn) GeO2 with (100) faces, 6 layers of cations thick, at its crystal's own lattice, with both faces ended alike. What changes is the ending."], "method": "Plane-wave PAW DFT in VASP 6.6.1, with static nuclei and a 600 eV cutoff, on a neutral periodic film of Ge12O24 with 14 Å of vacuum and a dipole correction. It was cut from the crystal's r²SCAN+rVV10 structure (indexed on a cell of 4.305, 5.324 and 4.773 Å at 90.0°, 90.0° and 90.0°), with a face of 4.773 × 5.324 Å at 90.0°. Energies are on a 2×3 k-mesh that is shifted off Γ. Levels are on a 4×4 one with Γ, which can miss a band's edge, and so are HSE06's energies, as differences from r²SCAN+rVV10's. One-shot HSE06 is HSE06's energy and levels on r²SCAN+rVV10's orbitals, without self-consistency. There is no vibrational energy, substrate or electrode. The learned potential PET-MAD, with an electrostatic term of ours, relaxed 173 arrangements of a face on 1 cut between the layers of cations, with the inside held, and then 10 whole films. With its steps, r²SCAN+rVV10 relaxed 1 structure. No larger cell was searched, and no other phase unless the film fell into it. Every atom was free, with no symmetry. The other functionals' values are single points on that structure and on its crystal's. By our own marks, a film keeps its phase if at most a twentieth of its middle layers' bonds break, as few are new, and as vectors they lie within 0.35 Å of the crystal's on average. A bond that moves by over 1.2 Å counts as broken.", "known_errors": ["r²SCAN+rVV10's bare surface energies, as means over Wulff shapes, against 17 measured on oxides, nearly all by calorimetry on powders: 28% off on average (our mark is 25%), and 7 are too large in size; the changes between them are 79% off (mark 50%), and 37 of 49 go the right way. This missed our marks. The measurements disagree too: monoclinic ZrO2 has 3.45 J/m² by its heat of solution (Radha et al., 2009), and 1.93 by that of adsorbing water (Drazin and Castro, 2015).", "r²SCAN+rVV10's shifts of the outer atoms, against 18 from diffraction on TiO2, Al2O3, MgO and ZnO: 64% off on average (our mark is 40%), and 12 are too large in size; 16 of 18 have the right sign. This missed our marks.", "The crystals' ionisation energies in HSE06, one-shot or self-consistent, against 9 from photoemission on oxides and GaN: 7% off on average (our mark is 10%), and 3 are too large in size; the changes between them are 71% off (mark 50%), and 24 of 27 go the right way. This missed our marks.", "A search with twice the effort, from another seed, found a lower form, by over 0.02 J/m², in 0 of 40 bare films that keep their phase. The largest gain was 0.00 J/m², or 0% of their mean surface energy.", "The records give the forms so found, but a film with no such start may have missed as much.", "In PBEsol, Quantum ESPRESSO's energies for each area differ from VASP's by 1.1% on average, in 82 of our bare films.", "On average over the 15 of our bare GeO2 films that had both, one-shot HSE06 differs from self-consistent HSE06 by 0.5% in the energy for each area, +0.01 eV (+0.1%) in the ionisation energy and -0.02 eV (-0.6%) in the gap."], "thickness_at_the_crystal's_density_nm": 1.29, "r²SCAN+rVV10_phase": "Of the 36 bonds that its middle has as cut, it has broken 0, and it has made 0 new. As vectors they lie 0.03 Å from the crystal's. The coordination there is 6.0. So it keeps its phase.", "energies": {"about": "The film's energy over that of its crystal, for the area of its two faces, so it's their mean.", "surface_energy_J_per_m2": {"r²SCAN+rVV10": 2.103, "r²SCAN": 1.813, "PBEsol": 1.632, "LDA": 1.917, "one-shot HSE06": 1.642, "spread_as_percent_of_the_main_value": 22}, "the_compound's_usual_phase": "rutile (P4₂/mnm)", "the_film's_energy_over_that_phase's_crystal_meV_per_cation": {"r²SCAN+rVV10": 655.5, "r²SCAN": 588.1, "PBEsol": 529.5, "LDA": 598.0, "one-shot HSE06": 549.1}, "its_own_crystal's_part_of_that_meV_per_cation": {"r²SCAN+rVV10": 99.7, "r²SCAN": 108.8, "PBEsol": 98.0, "LDA": 91.3, "one-shot HSE06": 115.0}}, "r²SCAN+rVV10_stress": {"about": "The film's stress beyond its crystal's, as the mean of its two faces. It's positive where a face would shrink, and x is along the cell's first axis.", "surface_stress_N_per_m": {"xx": -4.25, "yy": -1.64, "xy": 0.0}}, "levels_eV": {"the_top's_vacuum_over_the_bottom's": {"r²SCAN+rVV10": -0.01, "r²SCAN": -0.01, "PBEsol": -0.01, "LDA": -0.01}, "about_the_edges": "Against the vacuum beside each face. The film's own edges are its last filled and first empty levels, wherever in the film they lie. The crystal's edges are those of the bulk, placed by the mean potential at the middle layers' cations, so they leave out surface states and confinement.", "the_film's_own_edges": {"r²SCAN+rVV10": {"top": {"ionisation_energy": 8.78, "electron_affinity": 6.36}, "bottom": {"ionisation_energy": 8.79, "electron_affinity": 6.37}, "gap": 2.42}, "one-shot HSE06": {"top": {"ionisation_energy": 9.64, "electron_affinity": 6.05}, "bottom": {"ionisation_energy": 9.65, "electron_affinity": 6.06}, "gap": 3.59}}, "the_crystal's_edges": {"r²SCAN+rVV10": {"top": {"ionisation_energy": 9.27, "electron_affinity": 6.48}, "bottom": {"ionisation_energy": 9.27, "electron_affinity": 6.49}, "gap": 2.78}, "one-shot HSE06": {"top": {"ionisation_energy": 10.1, "electron_affinity": 6.16}, "bottom": {"ionisation_energy": 10.11, "electron_affinity": 6.17}, "gap": 3.94}}}, "r²SCAN+rVV10_structure": {"about": "Coordinations are Hoppe's effective ones, with their weighted bond lengths. An anion's charge is Bader's, with its hydrogens'. A face's anions are those down to 1.2 Å under its outer layer of cations.", "space_group_within_0.05_A": "Pca2_1", "its_cut_leaves_two_like_faces": true, "the_crystal": {"coordination": 6.0, "bond_A": 1.89, "bader_charge_e": 2.59, "anions": ["8 O on 3 cations at 1.89 Å, -1.29 e"]}, "layers_of_cations_from_the_top": {"coordination": [4.8, 5.9, 6.0, 6.0, 5.9, 4.8], "bond_A": [1.837, 1.885, 1.891, 1.891, 1.885, 1.837], "bader_charge_e": [2.46, 2.58, 2.58, 2.58, 2.58, 2.46]}, "spacings_between_them_A": [2.117, 2.148, 2.158, 2.148, 2.117], "their_changes_from_the_crystal's_percent": [-1.7, -0.2, 0.2, -0.2, -1.7], "each_face's_anions_and_any_foreign_ones_inside": {"top": ["2 O on 2 cations at 1.79 Å, -1.16 e", "4 O on 3 cations at 1.89 Å, -1.29 e"], "bottom": ["2 O on 2 cations at 1.79 Å, -1.16 e", "4 O on 3 cations at 1.89 Å, -1.29 e"]}, "cell_A": [[4.773, 0.0, 0.0], [0.0, 5.324, 0.0], [0.0, 0.0, 26.8]], "fractional_positions": {"O": "0.5656 0.4053 0.7382; 0.0657 0.5946 0.7382; 0.9304 0.3688 0.6611; 0.4304 0.6308 0.6611; 0.4184 0.1171 0.6598; 0.9184 0.8826 0.6598; 0.5763 0.8894 0.5826; 0.0762 0.1101 0.5826; 0.5762 0.3853 0.5778; 0.0763 0.6143 0.5778; 0.9183 0.3856 0.5031; 0.4183 0.6138 0.5031; 0.9183 0.8856 0.4969; 0.4183 0.1138 0.4969; 0.5763 0.8851 0.4222; 0.0763 0.1141 0.4222; 0.0763 0.6099 0.4174; 0.5763 0.3892 0.4174; 0.4184 0.6168 0.3402; 0.9184 0.3822 0.3402; 0.9304 0.8685 0.3389; 0.4304 0.1305 0.3389; 0.5657 0.9046 0.2618; 0.0657 0.0939 0.2618", "Ge": "0.2676 0.3840 0.6994; 0.7676 0.6157 0.6994; 0.7446 0.1477 0.6204; 0.2446 0.8519 0.6204; 0.7483 0.6560 0.5403; 0.2483 0.3436 0.5403; 0.7483 0.1559 0.4597; 0.2483 0.8435 0.4597; 0.7447 0.6475 0.3796; 0.2447 0.3516 0.3796; 0.2676 0.8835 0.3006; 0.7676 0.1153 0.3006"}}, "run_times": ["a crystal's r²SCAN+rVV10 relaxation in VASP, with steps from PET-MAD, 2 runs (6 to 12 atoms): 347 to 884 s each on 16 vCPUs (AMD EPYC).", "a search of the faces with the learned potential PET-MAD, 2 runs (36 atoms): 60 to 112 s each on 16 vCPUs (Intel Xeon).", "a film's r²SCAN+rVV10 relaxation in VASP, with steps from PET-MAD (36 atoms): 585 s on 16 vCPUs (AMD EPYC).", "a film's single points in VASP, in r²SCAN+rVV10, r²SCAN, PBEsol and the LDA, with Bader's charges by critic2 (36 atoms): 660 s on 16 vCPUs (AMD EPYC).", "a film's one-shot HSE06 single point in VASP, after one in r²SCAN+rVV10 (36 atoms): 1,679 s on 16 vCPUs (AMD EPYC).", "a crystal's single points in VASP, in r²SCAN+rVV10, r²SCAN, PBEsol and the LDA, with Bader's charges by critic2 (12 atoms): 358 s on 8 vCPUs (Intel Xeon).", "a crystal's one-shot HSE06 single point in VASP, after one in r²SCAN+rVV10, 3 runs (6 to 12 atoms): 287 to 1,395 s each on 16 vCPUs (AMD EPYC, Intel Xeon).", "a crystal's single points in VASP, in r²SCAN+rVV10, r²SCAN, PBEsol and the LDA, with Bader's charges by critic2, 2 runs (6 to 12 atoms): 267 to 441 s each on 16 vCPUs (AMD EPYC)."]}